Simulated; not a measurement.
{"formula": "AlTe", "space_group": "R3m", "property": "electronic permittivity and Born charges", "method": {"name": "HSE06 perturbation theory, with the ions held, on the structure from r²SCAN+rVV10", "program": "dft", "known_error": "In our tests of HSE06 on 19 crystals without moments, the electronic permittivity was typically 2% from the measured one, and at worst 35% too low."}, "notes": ["The indices and the reflectance, at normal incidence, hold well below the gap and above the vibrations, and the polarisability is by Clausius and Mossotti's relation. A single permittivity is a mean over directions, and the single index and the reflectance follow from the mean electronic permittivity. The principal indices are listed lowest first, and the birefringence is their spread.", "Tensors have x along a and y in the plane of a and b, and a Born tensor is that of the atom at its site's listed position, with a row for each direction of the field. An element's sites are numbered in the structure's order.", "The structure's stability wasn't tested in HSE06.", "The values leave out spin–orbit coupling.", "The remaining notes are on the crystal's structure and ground state.", "Without spin–orbit coupling, a narrow gap in r²SCAN+rVV10 of a compound of Sb, Te, Hg or Tl can be too wide as well as too narrow."], "caution": "Some of these results are doubtful; see the notes after them.", "values": {"electronic_permittivity": 7.04, "refractive_index": 2.65, "principal_refractive_indices": [2.412, 2.767, 2.767], "birefringence": 0.355, "reflectance_below_the_gap": 0.205, "electronic_polarisability_Å3_per_formula_unit": 9.98, "electronic_permittivity_tensor": [[7.65, 0, 0], [0, 7.65, 0], [0, 0, 5.82]], "born_charges_e": [{"site": "Al1", "mean": 1.63, "tensor": [[2.02, 0, 0], [0, 2.02, 0], [0, 0, 0.84]]}, {"site": "Al2", "mean": 1.61, "tensor": [[2.01, 0, 0], [0, 2.01, 0], [0, 0, 0.81]]}, {"site": "Te1", "mean": -1.61, "tensor": [[-2.01, 0, 0], [0, -2.01, 0], [0, 0, -0.8]]}, {"site": "Te2", "mean": -1.63, "tensor": [[-2.02, 0, 0], [0, -2.02, 0], [0, 0, -0.85]]}]}, "structure": {"cell": {"a": 4.082, "c": 26.024}, "sites": [["Al", "3a", 0, 0, 0], ["Al", "3a", 0, 0, 0.0985], ["Te", "3a", 0, 0, 0.2847], ["Te", "3a", 0, 0, 0.4805]], "relaxed_in": "r²SCAN+rVV10", "starting_structure": "a calculated one from the Alexandria database"}, "ground_state": {"method": "r²SCAN+rVV10", "program": "dft", "energy_above_hull_meV_per_atom": 2, "magnetic_order": "none"}, "notes_on_the_results": {"notes": ["Those differ slightly, which adds to the error of any difference between the runs, and can by itself fail a check.", "The field's first k-mesh was too coarse, so HSE06's response is from a finer one.", "Where the gap without exact exchange is narrow or closed, as it is here, HSE06's electronic permittivity can be far off."]}, "run_times": {"this_property": ["HSE06 single point (4 atoms, 49 k-points): 8 s on 16 vCPUs (Intel Xeon).", "HSE06 DFPT permittivity and Born charges with their ground state (4 atoms, 49 k-points): 5.8 min on 16 vCPUs (Intel Xeon).", "r²SCAN DFPT permittivity and Born charges with their ground state (4 atoms, 49 k-points): 55 s on 4 vCPUs (Intel Xeon).", "r²SCAN DFPT permittivity and Born charges with their ground state (4 atoms, 121 k-points, 512-point k-mesh for the density and further k-points of its own for the field's response): 50 s on 4 vCPUs (Intel Xeon).", "HSE06 DFPT permittivity and Born charges with their ground state (4 atoms, 196 k-points, further k-points of its own for the field's response): 4.1 min on 32 vCPUs (Intel Xeon).", "Together these used 3.9 vCPU-hours."]}}